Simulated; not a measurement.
{"material": "amorphous SiO₂/largely crystalline HfO₂ with an oxide layer of 75% Ac and 25% Ce", "family": "dipole layers between amorphous silica and largely crystalline hafnia", "design": {"dopant": "Ac", "codopant": "Ce", "share": 25}, "added_cations_1e14_per_cm2": {"Ac": 5.44, "Ce": 1.81}, "method": "Learned potentials made this structure. NEP89 quenched the two films, and PET-MAD relaxed them, and then, with every mass set to 25 u, melted the middle of the stack at 5000 K, held it at 3200 K for 4.5 ps, cooled it to 1400 K in 9 ps and then to 100 K, and relaxed it. r²SCAN at 500 eV (PAW, Γ point, dipole correction) then relaxed it for up to 12 steps, towards 0.12 eV/Å. Atoms tagged 0 stayed where the potentials put them, and those tagged 2 moved as one body. The undoped stacks' and crystalline oxides' values were calculated beforehand in the DFT code, with the same PAW files. A threshold shift is the vacuum step of a blank, which is the same stack with a layer of HfO₂, less this stack's.", "check_against_measurements": "This method missed its check: for six elements, differences between mean shifts were 0.32 V off, where 0.25 was allowed and predicting no change gives 0.44. That supports a large change's direction, and not its size. The other quantities are unchecked. No measured shift was compared for Ac. No measured shift was compared for Ce.", "limits": "There is no silicon channel, gate metal or fixed charge, and the layer was put at the interface by hand. The potentials have no explicit long-range electrostatics. PET-MAD's energies favour large dipoles more than r²SCAN's do, so it probably exaggerates differences between layers. The slab's free faces can set its gap. The melt's height is fixed by an assumed volume for each oxide, which the added thickness mostly repeats.", "note": "This is one small glass. Its step scatters from glass to glass by 0.6 to 1.2 V, depending on the layer, so only the mean of many is a prediction. A state's shares are as the DFT code divides it among the atoms, and another division would give other shares.", "zero_of_the_shifts": "The blank only adds HfO₂ to HfO₂, which should shift nothing, yet its vacuum step lies 0.26 ± 0.05 V from that of the stack with no layer, for an unknown cause. So the zero of these shifts is unsure by about that much, and those from the blank were mostly more negative than the measured ones.", "threshold_shift_of_all_cells_V": {"mean": -0.518, "standard_error": 0.067, "cells": 126, "mean_from_the_stack_with_no_layer": -0.249}, "r2SCAN": {"vacuum_step_hafnia_less_silica_eV": -1.386, "slab_gap_eV": 1.587, "highest_filled_state_shares": {"O": 0.93, "Si": 0.03, "Hf": 0.0, "Ac": 0.04, "Ce": 0.0}, "lowest_empty_state_shares": {"O": 0.04, "Si": 0.0, "Hf": 0.0, "Ac": 0.0, "Ce": 0.96}, "threshold_shift_V": -0.199, "largest_force_left_eV_per_angstrom": 0.106, "dopants": {"Ac": {"effective_coordination_number": 6.35, "oxygen_bond_angstrom": 2.584, "share_of_its_oxygens_on_Si": 0.33, "share_of_its_oxygens_on_Hf": 0.73}, "Ce": {"effective_coordination_number": 5.91, "oxygen_bond_angstrom": 2.277, "share_of_its_oxygens_on_Si": 0.36, "share_of_its_oxygens_on_Hf": 0.64}}, "Si_O_Si_bridges": 43, "oxygens_on_one_Si": 10, "O_O_bonds": 0}, "structure_from_the_learned_potentials": {"cell_angstrom": [10.5, 10.5, 30.0], "elements": "O O Si O O O O Si O O O Si O O O Si O Si Si O O O O O O O Si O Si Si O O O Si O O Si O Si O Si O O O O Si O O Si O Si O O O O Si O O Si O O Si Si O O Si Si O Si Si O O O Hf O Hf O Hf Hf Hf Hf Hf O O O O O Hf O O O O O O O Hf O Hf O Hf O Hf O O Hf O Hf O Hf O O O Hf O O O O Hf O O O O O Hf O Hf Hf O O O Hf O Hf O O O O Hf O Hf O O O O O O Ac Ac Ac Ac O O Ce O Ac O O O O O Ce O Ac O O", "tags": "011101100111100111110100110110010101000001100110000011000111101100001101111222121222221211121211222122211122121111222122121211211211111122222121111111111111111111111", "positions_angstrom": [[8.967, 6.445, 8.396], [1.33, 1.507, 12.958], [2.63, 5.277, 11.902], [4.811, 7.001, 9.795], [9.405, 0.626, 8.282], [8.228, 5.855, 12.645], [9.217, 4.802, 10.489], [9.169, 3.607, 6.527], [5.308, 5.463, 5.568], [4.674, 2.769, 10.921], [9.663, 7.87, 12.391], [8.104, 7.39, 12.115], [0.191, 3.088, 14.596], [7.286, 8.563, 8.16], [1.901, 3.538, 7.809], [1.667, 0.532, 11.676], [9.216, 10.287, 11.301], [2.101, 4.418, 9.214], [9.904, 10.391, 9.711], [3.003, 9.161, 9.822], [4.008, 9.13, 7.649], [3.726, 4.62, 9.24], [6.119, 5.39, 8.001], [0.86, 5.498, 9.069], [1.149, 9.591, 12.278], [9.509, 9.86, 13.984], [3.455, 10.267, 8.644], [5.704, 3.032, 13.391], [1.529, 2.122, 14.455], [6.698, 5.622, 6.449], [3.082, 10.198, 5.487], [0.792, 0.638, 10.251], [2.336, 0.606, 7.82], [10.045, 9.45, 12.521], [7.866, 4.524, 6.102], [2.051, 5.492, 13.387], [9.377, 0.523, 6.655], [7.292, 7.122, 6.093], [1.704, 3.716, 6.206], [3.676, 7.601, 5.353], [1.979, 0.696, 6.225], [2.85, 3.034, 14.692], [7.161, 8.126, 13.174], [3.804, 6.419, 7.533], [4.608, 0.813, 9.167], [5.332, 3.761, 11.981], [5.932, 0.529, 11.429], [8.884, 2.026, 6.203], [8.414, 7.812, 9.07], [9.402, 3.874, 8.112], [4.685, 5.792, 8.724], [0.396, 0.261, 6.078], [1.97, 4.144, 10.871], [2.591, 6.726, 11.099], [2.661, 4.949, 5.643], [9.754, 5.168, 9.017], [0.123, 4.007, 5.845], [8.825, 3.287, 12.604], [9.08, 3.188, 14.206], [4.35, 8.438, 11.97], [7.78, 7.504, 10.54], [7.172, 8.71, 6.526], [8.242, 4.513, 11.722], [3.219, 0.739, 11.421], [8.358, 9.813, 6.157], [4.127, 9.036, 6.032], [3.829, 6.07, 5.95], [2.122, 2.226, 5.65], [3.69, 7.883, 10.632], [4.658, 1.17, 10.759], [5.762, 9.239, 5.86], [9.716, 8.815, 9.288], [5.784, 9.908, 18.573], [7.392, 8.621, 18.41], [4.654, 7.868, 16.613], [3.802, 9.468, 23.112], [0.3, 5.587, 24.592], [2.049, 1.632, 24.216], [5.65, 6.066, 17.308], [7.297, 4.224, 23.122], [5.707, 3.73, 20.231], [2.05, 6.884, 24.22], [9.04, 5.634, 22.641], [7.302, 8.032, 24.647], [9.038, 0.384, 22.629], [0.3, 8.03, 24.643], [3.724, 1.062, 19.522], [0.299, 4.221, 23.118], [8.948, 9.952, 18.796], [3.629, 6.675, 20.625], [6.659, 1.938, 20.103], [5.552, 8.354, 22.831], [7.272, 4.624, 21.054], [2.048, 5.633, 22.637], [4.035, 9.375, 20.999], [9.183, 5.614, 20.499], [7.297, 2.779, 24.645], [7.299, 9.47, 23.112], [9.046, 3.108, 22.829], [10.384, 8.463, 19.401], [9.049, 8.354, 22.828], [0.298, 9.469, 23.114], [7.294, 0.337, 24.587], [0.042, 4.07, 20.938], [8.721, 4.068, 17.069], [0.297, 9.79, 20.94], [9.045, 1.633, 24.215], [5.548, 3.107, 22.831], [2.264, 8.112, 17.191], [5.551, 5.636, 22.639], [0.395, 6.638, 20.109], [2.582, 6.221, 17.688], [2.691, 1.469, 17.59], [7.514, 6.952, 16.96], [3.801, 0.334, 24.585], [2.051, 3.104, 22.826], [0.3, 2.777, 24.638], [2.218, 10.356, 20.355], [5.547, 0.384, 22.627], [3.8, 8.029, 24.643], [8.596, 7.434, 19.617], [2.05, 8.354, 22.828], [6.712, 4.285, 16.727], [5.551, 6.883, 24.225], [5.062, 4.709, 18.691], [5.131, 9.915, 16.554], [5.547, 1.63, 24.215], [1.197, 1.072, 19.012], [3.944, 3.825, 21.046], [0.291, 0.336, 24.585], [5.546, 0.282, 20.342], [8.711, 4.529, 18.943], [5.226, 7.51, 20.869], [5.948, 7.229, 19.057], [0.167, 8.413, 17.3], [10.381, 5.293, 16.638], [7.296, 5.587, 24.603], [9.048, 6.884, 24.224], [3.796, 2.776, 24.645], [3.8, 4.221, 23.119], [2.046, 0.382, 22.632], [6.713, 4.284, 11.284], [3.799, 5.586, 24.594], [3.105, 9.955, 17.049], [4.45, 5.328, 15.682], [2.456, 3.434, 17.484], [9.377, 1.755, 20.102], [9.571, 0.284, 16.384], [4.065, 7.523, 14.023], [2.229, 4.999, 19.773], [4.654, 1.494, 16.715], [8.292, 1.929, 14.846], [1.996, 5.0, 15.872], [7.283, 9.644, 16.503], [9.305, 6.953, 15.251], [1.894, 7.394, 15.354], [1.44, 1.16, 15.789], [4.27, 4.994, 12.203], [1.964, 8.771, 19.208], [9.21, 2.256, 17.662], [5.117, 3.248, 15.473], [6.84, 9.299, 20.875], [6.929, 0.075, 13.374], [8.636, 4.559, 14.938], [5.041, 9.817, 14.588]]}, "structure_after_r2SCAN": {"cell_angstrom": [10.5, 10.5, 30.0], "elements": "O O Si O O O O Si O O O Si O O O Si O Si Si O O O O O O O Si O Si Si O O O Si O O Si O Si O Si O O O O Si O O Si O Si O O O O Si O O Si O O Si Si O O Si Si O Si Si O O O Hf O Hf O Hf Hf Hf Hf Hf O O O O O Hf O O O O O O O Hf O Hf O Hf O Hf O O Hf O Hf O Hf O O O Hf O O O O Hf O O O O O Hf O Hf Hf O O O Hf O Hf O O O O Hf O Hf O O O O O O Ac Ac Ac Ac O O Ce O Ac O O O O O Ce O Ac O O", "tags": "011101100111100111110100110110010101000001100110000011000111101100001101111222121222221211121211222122211122121111222122121211211211111122222121111111111111111111111", "positions_angstrom": [[8.967, 6.445, 8.396], [1.128, 1.633, 12.746], [2.54, 5.326, 11.861], [4.843, 7.002, 9.768], [9.405, 0.626, 8.282], [8.023, 5.925, 12.505], [9.143, 4.834, 10.456], [9.169, 3.607, 6.527], [5.308, 5.463, 5.568], [4.493, 2.782, 10.887], [9.606, 7.914, 12.336], [8.024, 7.476, 12.067], [-0.014, 3.399, 14.293], [7.286, 8.563, 8.16], [1.901, 3.538, 7.809], [1.603, 0.546, 11.624], [9.205, 10.327, 11.25], [2.091, 4.417, 9.206], [9.89, 10.371, 9.685], [2.997, 9.155, 9.797], [4.008, 9.13, 7.649], [3.707, 4.642, 9.242], [6.119, 5.39, 8.001], [0.86, 5.498, 9.069], [1.093, 9.638, 12.342], [9.376, 9.93, 13.952], [3.455, 10.267, 8.644], [5.597, 3.086, 13.309], [1.226, 2.314, 14.212], [6.698, 5.622, 6.449], [3.082, 10.198, 5.487], [0.807, 0.567, 10.175], [2.336, 0.606, 7.82], [9.954, 9.505, 12.51], [7.866, 4.524, 6.102], [1.84, 5.643, 13.271], [9.377, 0.523, 6.655], [7.292, 7.122, 6.093], [1.704, 3.716, 6.206], [3.676, 7.601, 5.353], [1.979, 0.696, 6.225], [2.567, 3.188, 14.449], [7.2, 8.243, 13.194], [3.804, 6.419, 7.533], [4.608, 0.813, 9.167], [5.197, 3.794, 11.896], [5.916, 0.646, 11.409], [8.884, 2.026, 6.203], [8.414, 7.812, 9.07], [9.402, 3.874, 8.112], [4.685, 5.792, 8.724], [0.396, 0.261, 6.078], [1.921, 4.166, 10.85], [2.61, 6.802, 11.096], [2.661, 4.949, 5.643], [9.754, 5.168, 9.017], [0.123, 4.007, 5.845], [8.542, 3.342, 12.474], [8.842, 3.39, 14.059], [4.442, 8.482, 11.889], [7.701, 7.592, 10.501], [7.172, 8.71, 6.526], [8.041, 4.593, 11.586], [3.172, 0.698, 11.434], [8.358, 9.813, 6.157], [4.127, 9.036, 6.032], [3.829, 6.07, 5.95], [2.122, 2.226, 5.65], [3.751, 7.91, 10.584], [4.599, 1.186, 10.756], [5.762, 9.239, 5.86], [9.726, 8.796, 9.267], [5.166, 10.118, 18.332], [6.775, 8.852, 18.159], [4.033, 8.112, 16.346], [3.115, 9.725, 22.831], [-0.387, 5.844, 24.311], [1.362, 1.888, 23.935], [5.072, 6.315, 17.045], [6.61, 4.481, 22.841], [5.051, 3.928, 19.948], [1.363, 7.141, 23.939], [8.353, 5.891, 22.36], [6.615, 8.289, 24.366], [8.351, 0.64, 22.348], [-0.387, 8.287, 24.362], [3.104, 1.328, 19.3], [-0.388, 4.478, 22.837], [8.336, 10.154, 18.586], [2.962, 6.894, 20.354], [6.022, 2.145, 19.872], [4.866, 8.611, 22.55], [6.596, 4.838, 20.782], [1.362, 5.89, 22.356], [3.371, 9.609, 20.724], [8.474, 5.844, 20.201], [6.61, 3.036, 24.364], [6.612, 9.727, 22.832], [8.359, 3.365, 22.548], [9.749, 8.661, 19.186], [8.362, 8.611, 22.547], [-0.388, 9.726, 22.833], [6.607, 0.594, 24.306], [-0.689, 4.277, 20.639], [8.218, 4.253, 16.842], [-0.344, 10.043, 20.682], [8.358, 1.89, 23.934], [4.861, 3.364, 22.55], [1.739, 8.31, 17.032], [4.864, 5.893, 22.358], [-0.279, 6.833, 19.852], [2.155, 6.437, 17.471], [2.204, 1.687, 17.349], [6.892, 7.258, 16.739], [3.114, 0.591, 24.304], [1.364, 3.361, 22.545], [-0.387, 3.034, 24.357], [1.571, 10.584, 20.056], [4.86, 0.641, 22.346], [3.113, 8.286, 24.362], [7.933, 7.702, 19.442], [1.363, 8.611, 22.547], [6.201, 4.543, 16.342], [4.864, 7.14, 23.944], [4.553, 4.845, 18.344], [4.582, 10.16, 16.291], [4.861, 1.887, 23.934], [0.599, 1.164, 18.605], [3.289, 4.095, 20.768], [-0.395, 0.593, 24.304], [4.9, 0.496, 20.08], [7.871, 5.0, 18.566], [4.552, 7.71, 20.609], [5.287, 7.463, 18.803], [-0.413, 8.596, 17.13], [9.974, 5.384, 16.596], [6.61, 5.844, 24.322], [8.362, 7.141, 23.943], [3.11, 3.033, 24.364], [3.113, 4.478, 22.838], [1.36, 0.638, 22.352], [6.517, 4.36, 11.111], [3.113, 5.843, 24.313], [2.55, 10.166, 16.833], [3.894, 5.547, 15.459], [1.913, 3.644, 17.229], [8.665, 1.905, 19.978], [9.229, 0.53, 16.363], [3.355, 7.856, 13.8], [1.522, 5.182, 19.504], [4.155, 1.729, 16.507], [8.152, 2.13, 14.791], [1.482, 5.209, 15.67], [6.729, 9.936, 16.255], [8.892, 7.292, 15.161], [1.184, 7.525, 15.238], [1.026, 1.391, 15.541], [4.131, 4.988, 12.221], [1.35, 8.952, 18.994], [8.66, 2.52, 17.619], [4.657, 3.498, 15.238], [6.199, 9.556, 20.661], [6.731, 0.163, 13.439], [8.357, 4.752, 14.769], [4.543, 10.096, 14.351]]}, "run_times": ["melt and quench of 2 cells with the learned potential PET-MAD, 64 runs (165 atoms): 2,107 to 7,137 s each on 4 vCPUs (AMD EPYC, Intel Xeon).", "r²SCAN relaxation, 128 runs (165 atoms): 450 to 18,720 s each on 16 vCPUs (AMD EPYC, Intel Xeon).", "HSE06 single point, 4 runs (165 atoms): 809 to 3,202 s each on 16 vCPUs (AMD EPYC, Intel Xeon)."]}